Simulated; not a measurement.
{"series": "On ScF₃(100) at its sixfold site, one Sc atom takes 3 of an anionic ligand in exchange for the surface's halide", "what_changes": "the ligand", "about": "These values are gathered from the members' own records, and the series may have further members that aren't given here. A pair of members is compared in the methods that have both. The methods disagree on it if two put it in opposite orders, each by more than any stated margin, and it's otherwise too close to tell if one is within that margin. Signs are counted likewise. A percentage is null where the mean size is within the margin. Agreement between methods doesn't show that they're right.", "quantities": [{"quantity": "the energy to take up the last ligand from its acid, in eV", "methods_and_checks": ["A model of a step in thermal atomic layer etching. Materials and reagents are varied systematically, so this pair needn't be a known or workable etch. Each value is the energy of its equation's right side less the left, so a large positive one is a very unfavourable step. What isn't in square brackets is a gas. Each gas is the one written molecule, though some would condense or form dimers, as those of Al and Ga do strongly. Plane-wave PAW DFT, with no zero-point terms. Learned potentials proposed the structures, r²SCAN+rVV10 converged them, and any other method is a single point on those. RPBE has no dispersion term, so can put a state that dispersion binds, as it does a large adsorbed molecule, far too high. This sort missed our check against the temperatures at which chlorosilanes and TiCl₄ begin to etch fluoride powders, which tests only an order. Over 17 cases, the energy of an atom's whole removal from one flat face in r²SCAN+rVV10 put 28 of 38 like pairs (74%) in the measured order, where the mark was 75% and chance gives 50%. Those cases rest on seven slabs, and no other ligand or sort of surface was tested. With two or more ligands on the atom, one search alone can miss a far lower form. "], "members": [{"member": "Br", "note": "[Sc with 2 Br] + HBr → [Sc with 3 Br] + HF. By a learned potential, the surface with 3 Br on its Sc atom and 3 F fewer is metastable by about 0.7 eV. Its own record lists a doubt.", "r²SCAN+rVV10": 0.65, "HSE06-D3(BJ)": 0.67, "rev-vdW-DF2": 0.82, "RPBE": 1.28, "ωB97M-V": 0.67}, {"member": "CH₃", "note": "[Sc with 2 CH₃] + CH₄ → [Sc with 3 CH₃] + HF. With 2 CH₃, a form with a ligand on a neighbouring atom may lie lower. With 3 CH₃, a form with a ligand on a neighbouring atom may lie lower. With 3 CH₃, a ligand is mainly bonded to a neighbouring Sc atom. Its own record lists a doubt.", "r²SCAN+rVV10": 2.85, "HSE06-D3(BJ)": 2.85, "rev-vdW-DF2": 2.88, "RPBE": 3.41, "ωB97M-V": 2.91}, {"member": "Cl", "note": "[Sc with 2 Cl] + HCl → [Sc with 3 Cl] + HF. By a learned potential, the surface with 3 Cl on its Sc atom and 3 F fewer is metastable by about 0.4 eV. Its own record lists a doubt.", "r²SCAN+rVV10": 0.6, "HSE06-D3(BJ)": 0.51, "rev-vdW-DF2": 0.63, "RPBE": 0.86, "ωB97M-V": 0.65}, {"member": "HCOO", "note": "[Sc with 2 HCOO] + HCOOH → [Sc with 3 HCOO] + HF. By a learned potential, the surface with 3 HCOO on its Sc atom and 3 F fewer is metastable by about 0.7 eV. Its own record lists a doubt.", "r²SCAN+rVV10": 0.09, "HSE06-D3(BJ)": 0.12, "rev-vdW-DF2": 0.2, "RPBE": 0.69, "ωB97M-V": 0.1}, {"member": "I", "note": "[Sc with 2 I] + HI → [Sc with 3 I] + HF. By a learned potential, the surface with 3 I on its Sc atom and 3 F fewer is metastable by about 1.0 eV. Its own record lists a doubt.", "r²SCAN+rVV10": 0.88, "HSE06-D3(BJ)": 0.88, "rev-vdW-DF2": 1.07, "RPBE": 1.66, "ωB97M-V": 0.91}, {"member": "Me₂amd", "note": "[Sc with 2 Me₂amd] + H(Me₂amd) → [Sc with 3 Me₂amd] + HF. With 3 Me₂amd, the Sc atom has moved 3.0 Å from its site, and is already partly removed. Me₂amd is N,N'-dimethylacetamidinate. By a learned potential, the surface with 3 Me₂amd on its Sc atom and 3 F fewer is metastable by about 1.4 eV. Its own record lists a doubt.", "r²SCAN+rVV10": 1.49, "HSE06-D3(BJ)": 1.41, "rev-vdW-DF2": 1.36, "RPBE": 2.19, "ωB97M-V": 1.5}, {"member": "NMe₂", "note": "[Sc with 2 NMe₂] + HNMe₂ → [Sc with 3 NMe₂] + HF. With 3 NMe₂, the Sc atom has moved 3.1 Å from its site, and is already partly removed. NMe₂ is dimethylamide. By a learned potential, the surface with 3 NMe₂ on its Sc atom and 3 F fewer is metastable by about 0.8 eV. Its own record lists a doubt.", "r²SCAN+rVV10": 2.05, "HSE06-D3(BJ)": 2.04, "rev-vdW-DF2": 1.92, "RPBE": 2.44, "ωB97M-V": 2.22}, {"member": "OCH₃", "note": "[Sc with 2 OCH₃] + CH₃OH → [Sc with 3 OCH₃] + HF. Its own record lists a doubt.", "r²SCAN+rVV10": 0.51, "HSE06-D3(BJ)": 0.52, "rev-vdW-DF2": 0.52, "RPBE": 0.89, "ωB97M-V": 0.53}, {"member": "acac", "note": "[Sc with 2 acac] + Hacac → [Sc with 3 acac] + HF. acac is acetylacetonate. By a learned potential, the surface with 3 acac on its Sc atom and 3 F fewer is metastable by about 1.4 eV. Its own record lists a doubt.", "r²SCAN+rVV10": 0.76, "HSE06-D3(BJ)": 0.89, "rev-vdW-DF2": 0.93, "RPBE": 2.15, "ωB97M-V": 0.63}], "agreement": {"margin": 0.03, "all methods but RPBE": {"on_each_member's_sign": {"agree": 9, "disagree": 0}, "on_each_pair's_order": {"agree": 31, "disagree": 1, "too_close_to_tell": 4}}, "all methods": {"on_each_member's_sign": {"agree": 9, "disagree": 0}, "on_each_pair's_order": {"agree": 31, "disagree": 2, "too_close_to_tell": 3}}, "HSE06-D3(BJ) against r²SCAN+rVV10": {"on_each_member's_sign": {"agree": 9, "disagree": 0}, "on_each_pair's_order": {"agree": 34, "disagree": 0, "too_close_to_tell": 2}, "mean_difference": 0.00111, "mean_absolute_difference_as_percent_of_the_mean_size": 3.7, "mean_absolute_difference_in_changes_between_members_as_percent_of_their_mean_size": 7.2}, "rev-vdW-DF2 against r²SCAN+rVV10": {"on_each_member's_sign": {"agree": 9, "disagree": 0}, "on_each_pair's_order": {"agree": 36, "disagree": 0}, "mean_difference": 0.05, "mean_absolute_difference_as_percent_of_the_mean_size": 9.8, "mean_absolute_difference_in_changes_between_members_as_percent_of_their_mean_size": 14.6}, "ωB97M-V against r²SCAN+rVV10": {"on_each_member's_sign": {"agree": 9, "disagree": 0}, "on_each_pair's_order": {"agree": 33, "disagree": 1, "too_close_to_tell": 2}, "mean_difference": 0.0267, "mean_absolute_difference_as_percent_of_the_mean_size": 5.1, "mean_absolute_difference_in_changes_between_members_as_percent_of_their_mean_size": 8.1}, "RPBE against r²SCAN+rVV10": {"on_each_member's_sign": {"agree": 9, "disagree": 0}, "on_each_pair's_order": {"agree": 34, "disagree": 1, "too_close_to_tell": 1}, "mean_difference": 0.632, "mean_absolute_difference_as_percent_of_the_mean_size": 57.6, "mean_absolute_difference_in_changes_between_members_as_percent_of_their_mean_size": 36.3}}}, {"quantity": "the energy for the atom to leave with its ligands, in eV", "methods_and_checks": ["A model of a step in thermal atomic layer etching. Materials and reagents are varied systematically, so this pair needn't be a known or workable etch. Each value is the energy of its equation's right side less the left, so a large positive one is a very unfavourable step. What isn't in square brackets is a gas. Each gas is the one written molecule, though some would condense or form dimers, as those of Al and Ga do strongly. Plane-wave PAW DFT, with no zero-point terms. Learned potentials proposed the structures, r²SCAN+rVV10 converged them, and any other method is a single point on those. RPBE has no dispersion term, so can put a state that dispersion binds, as it does a large adsorbed molecule, far too high. This sort missed our check against the temperatures at which chlorosilanes and TiCl₄ begin to etch fluoride powders, which tests only an order. Over 17 cases, the energy of an atom's whole removal from one flat face in r²SCAN+rVV10 put 28 of 38 like pairs (74%) in the measured order, where the mark was 75% and chance gives 50%. Those cases rest on seven slabs, and no other ligand or sort of surface was tested. With two or more ligands on the atom, one search alone can miss a far lower form. "], "members": [{"member": "Br", "note": "[Sc with 3 Br] → [vacancy] + ScBr₃. By a learned potential, the surface with 3 Br on its Sc atom and 3 F fewer is metastable by about 0.7 eV. Its own record lists a doubt.", "r²SCAN+rVV10": 4.27, "HSE06-D3(BJ)": 4.58, "rev-vdW-DF2": 3.72, "RPBE": 2.42, "ωB97M-V": 4.38}, {"member": "CH₃", "note": "[Sc with 3 CH₃] → [vacancy] + Sc(CH₃)₃. With 3 CH₃, a form with a ligand on a neighbouring atom may lie lower. With 3 CH₃, a ligand is mainly bonded to a neighbouring Sc atom. Its own record lists a doubt.", "r²SCAN+rVV10": 4.23, "HSE06-D3(BJ)": 4.49, "rev-vdW-DF2": 3.87, "RPBE": 2.73, "ωB97M-V": 4.11}, {"member": "Cl", "note": "[Sc with 3 Cl] → [vacancy] + ScCl₃. By a learned potential, the surface with 3 Cl on its Sc atom and 3 F fewer is metastable by about 0.4 eV. Its own record lists a doubt.", "r²SCAN+rVV10": 4.28, "HSE06-D3(BJ)": 4.67, "rev-vdW-DF2": 3.89, "RPBE": 2.91, "ωB97M-V": 4.34}, {"member": "HCOO", "note": "[Sc with 3 HCOO] → [vacancy] + Sc(HCOO)₃. By a learned potential, the surface with 3 HCOO on its Sc atom and 3 F fewer is metastable by about 0.7 eV. Its own record lists a doubt.", "r²SCAN+rVV10": 5.02, "HSE06-D3(BJ)": 5.39, "rev-vdW-DF2": 4.59, "RPBE": 3.36, "ωB97M-V": 5.08}, {"member": "I", "note": "[Sc with 3 I] → [vacancy] + ScI₃. By a learned potential, the surface with 3 I on its Sc atom and 3 F fewer is metastable by about 1.0 eV. Its own record lists a doubt.", "r²SCAN+rVV10": 4.21, "HSE06-D3(BJ)": 4.61, "rev-vdW-DF2": 3.64, "RPBE": 2.09, "ωB97M-V": 4.37}, {"member": "Me₂amd", "note": "[Sc with 3 Me₂amd] → [vacancy] + Sc(Me₂amd)₃. With 3 Me₂amd, the Sc atom has moved 3.0 Å from its site, and is already partly removed. By a learned potential, the surface with 3 Me₂amd on its Sc atom and 3 F fewer is metastable by about 1.4 eV. Its own record lists a doubt.", "r²SCAN+rVV10": 3.58, "HSE06-D3(BJ)": 3.84, "rev-vdW-DF2": 3.23, "RPBE": 0.76, "ωB97M-V": 3.55}, {"member": "NMe₂", "note": "[Sc with 3 NMe₂] → [vacancy] + Sc(NMe₂)₃. With 3 NMe₂, the Sc atom has moved 3.1 Å from its site, and is already partly removed. By a learned potential, the surface with 3 NMe₂ on its Sc atom and 3 F fewer is metastable by about 0.8 eV. Its own record lists a doubt.", "r²SCAN+rVV10": 4.17, "HSE06-D3(BJ)": 4.5, "rev-vdW-DF2": 3.85, "RPBE": 2.26, "ωB97M-V": 4.11}, {"member": "OCH₃", "note": "[Sc with 3 OCH₃] → [vacancy] + Sc(OCH₃)₃. Its own record lists a doubt.", "r²SCAN+rVV10": 4.86, "HSE06-D3(BJ)": 5.2, "rev-vdW-DF2": 4.55, "RPBE": 3.61, "ωB97M-V": 4.88}, {"member": "acac", "note": "[Sc with 3 acac] → [vacancy] + Sc(acac)₃. By a learned potential, the surface with 3 acac on its Sc atom and 3 F fewer is metastable by about 1.4 eV. Its own record lists a doubt.", "r²SCAN+rVV10": 3.3, "HSE06-D3(BJ)": 3.64, "rev-vdW-DF2": 2.92, "RPBE": 0.54, "ωB97M-V": 3.45}], "agreement": {"margin": 0.03, "all methods but RPBE": {"on_each_member's_sign": {"agree": 9, "disagree": 0}, "on_each_pair's_order": {"agree": 27, "disagree": 5, "too_close_to_tell": 4}}, "all methods": {"on_each_member's_sign": {"agree": 9, "disagree": 0}, "on_each_pair's_order": {"agree": 26, "disagree": 6, "too_close_to_tell": 4}}, "HSE06-D3(BJ) against r²SCAN+rVV10": {"on_each_member's_sign": {"agree": 9, "disagree": 0}, "on_each_pair's_order": {"agree": 32, "disagree": 0, "too_close_to_tell": 4}, "mean_difference": 0.333, "mean_absolute_difference_as_percent_of_the_mean_size": 7.9, "mean_absolute_difference_in_changes_between_members_as_percent_of_their_mean_size": 9.8}, "rev-vdW-DF2 against r²SCAN+rVV10": {"on_each_member's_sign": {"agree": 9, "disagree": 0}, "on_each_pair's_order": {"agree": 29, "disagree": 3, "too_close_to_tell": 4}, "mean_difference": -0.407, "mean_absolute_difference_as_percent_of_the_mean_size": 9.7, "mean_absolute_difference_in_changes_between_members_as_percent_of_their_mean_size": 17.5}, "ωB97M-V against r²SCAN+rVV10": {"on_each_member's_sign": {"agree": 9, "disagree": 0}, "on_each_pair's_order": {"agree": 31, "disagree": 0, "too_close_to_tell": 5}, "mean_difference": 0.0389, "mean_absolute_difference_as_percent_of_the_mean_size": 2.0, "mean_absolute_difference_in_changes_between_members_as_percent_of_their_mean_size": 18.8}, "RPBE against r²SCAN+rVV10": {"on_each_member's_sign": {"agree": 9, "disagree": 0}, "on_each_pair's_order": {"agree": 31, "disagree": 3, "too_close_to_tell": 2}, "mean_difference": -1.92, "mean_absolute_difference_as_percent_of_the_mean_size": 45.5, "mean_absolute_difference_in_changes_between_members_as_percent_of_their_mean_size": 108.5}}}, {"quantity": "the energy of the whole removal from this site, in eV", "methods_and_checks": ["A model of a step in thermal atomic layer etching. Materials and reagents are varied systematically, so this pair needn't be a known or workable etch. Each value is the energy of its equation's right side less the left, so a large positive one is a very unfavourable step. What isn't in square brackets is a gas. Each gas is the one written molecule, though some would condense or form dimers, as those of Al and Ga do strongly. Plane-wave PAW DFT, with no zero-point terms. Learned potentials proposed the structures, r²SCAN+rVV10 converged them, and any other method is a single point on those. RPBE has no dispersion term, so can put a state that dispersion binds, as it does a large adsorbed molecule, far too high. This sort missed our check against the temperatures at which chlorosilanes and TiCl₄ begin to etch fluoride powders, which tests only an order. Over 17 cases, the energy of an atom's whole removal from one flat face in r²SCAN+rVV10 put 28 of 38 like pairs (74%) in the measured order, where the mark was 75% and chance gives 50%. Those cases rest on seven slabs, and no other ligand or sort of surface was tested. With two or more ligands on the atom, one search alone can miss a far lower form. "], "members": [{"member": "Br", "note": "[surface] + 3 HBr → [vacancy] + ScBr₃ + 3 HF. Its own record lists a doubt.", "r²SCAN+rVV10": 4.86, "HSE06-D3(BJ)": 5.17, "rev-vdW-DF2": 4.81, "RPBE": 4.64, "ωB97M-V": 4.94}, {"member": "CH₃", "note": "[surface] + 3 CH₄ → [vacancy] + Sc(CH₃)₃ + 3 HF. Its own record lists a doubt.", "r²SCAN+rVV10": 12.72, "HSE06-D3(BJ)": 12.86, "rev-vdW-DF2": 12.35, "RPBE": 12.11, "ωB97M-V": 12.52}, {"member": "Cl", "note": "[surface] + 3 HCl → [vacancy] + ScCl₃ + 3 HF. Its own record lists a doubt.", "r²SCAN+rVV10": 4.96, "HSE06-D3(BJ)": 5.3, "rev-vdW-DF2": 4.87, "RPBE": 4.7, "ωB97M-V": 5.0}, {"member": "HCOO", "note": "[surface] + 3 HCOOH → [vacancy] + Sc(HCOO)₃ + 3 HF. Its own record lists a doubt.", "r²SCAN+rVV10": 4.19, "HSE06-D3(BJ)": 4.71, "rev-vdW-DF2": 4.2, "RPBE": 4.45, "ωB97M-V": 4.17}, {"member": "I", "note": "[surface] + 3 HI → [vacancy] + ScI₃ + 3 HF. Its own record lists a doubt.", "r²SCAN+rVV10": 5.19, "HSE06-D3(BJ)": 5.43, "rev-vdW-DF2": 5.17, "RPBE": 4.97, "ωB97M-V": 5.33}, {"member": "Me₂amd", "note": "[surface] + 3 H(Me₂amd) → [vacancy] + Sc(Me₂amd)₃ + 3 HF. Its own record lists a doubt.", "r²SCAN+rVV10": 5.65, "HSE06-D3(BJ)": 5.95, "rev-vdW-DF2": 5.51, "RPBE": 6.02, "ωB97M-V": 5.56}, {"member": "NMe₂", "note": "[surface] + 3 HNMe₂ → [vacancy] + Sc(NMe₂)₃ + 3 HF. Its own record lists a doubt.", "r²SCAN+rVV10": 8.67, "HSE06-D3(BJ)": 8.99, "rev-vdW-DF2": 8.29, "RPBE": 8.47, "ωB97M-V": 8.72}, {"member": "OCH₃", "note": "[surface] + 3 CH₃OH → [vacancy] + Sc(OCH₃)₃ + 3 HF. Its own record lists a doubt.", "r²SCAN+rVV10": 6.19, "HSE06-D3(BJ)": 6.59, "rev-vdW-DF2": 5.88, "RPBE": 5.92, "ωB97M-V": 6.18}, {"member": "acac", "note": "[surface] + 3 Hacac → [vacancy] + Sc(acac)₃ + 3 HF. Its own record lists a doubt.", "r²SCAN+rVV10": 3.29, "HSE06-D3(BJ)": 3.74, "rev-vdW-DF2": 3.37, "RPBE": 3.81, "ωB97M-V": 3.08}], "agreement": {"margin": 0.03, "all methods but RPBE": {"on_each_member's_sign": {"agree": 9, "disagree": 0}, "on_each_pair's_order": {"agree": 36, "disagree": 0}}, "all methods": {"on_each_member's_sign": {"agree": 9, "disagree": 0}, "on_each_pair's_order": {"agree": 35, "disagree": 1}}, "HSE06-D3(BJ) against r²SCAN+rVV10": {"on_each_member's_sign": {"agree": 9, "disagree": 0}, "on_each_pair's_order": {"agree": 36, "disagree": 0}, "mean_difference": 0.336, "mean_absolute_difference_as_percent_of_the_mean_size": 5.4, "mean_absolute_difference_in_changes_between_members_as_percent_of_their_mean_size": 4.4}, "rev-vdW-DF2 against r²SCAN+rVV10": {"on_each_member's_sign": {"agree": 9, "disagree": 0}, "on_each_pair's_order": {"agree": 36, "disagree": 0}, "mean_difference": -0.141, "mean_absolute_difference_as_percent_of_the_mean_size": 2.6, "mean_absolute_difference_in_changes_between_members_as_percent_of_their_mean_size": 6.7}, "ωB97M-V against r²SCAN+rVV10": {"on_each_member's_sign": {"agree": 9, "disagree": 0}, "on_each_pair's_order": {"agree": 36, "disagree": 0}, "mean_difference": -0.0244, "mean_absolute_difference_as_percent_of_the_mean_size": 1.5, "mean_absolute_difference_in_changes_between_members_as_percent_of_their_mean_size": 4.7}, "RPBE against r²SCAN+rVV10": {"on_each_member's_sign": {"agree": 9, "disagree": 0}, "on_each_pair's_order": {"agree": 35, "disagree": 1}, "mean_difference": -0.07, "mean_absolute_difference_as_percent_of_the_mean_size": 5.3, "mean_absolute_difference_in_changes_between_members_as_percent_of_their_mean_size": 13.8}}}, {"quantity": "the energy of the whole removal from the bulk crystal, in eV", "methods_and_checks": ["A model of a step in thermal atomic layer etching. Materials and reagents are varied systematically, so this pair needn't be a known or workable etch. Each value is the energy of its equation's right side less the left, so a large positive one is a very unfavourable step. What isn't in square brackets is a gas. Each gas is the one written molecule, though some would condense or form dimers, as those of Al and Ga do strongly. Plane-wave PAW DFT, with no zero-point terms. Learned potentials proposed the structures, r²SCAN+rVV10 converged them, and any other method is a single point on those. RPBE has no dispersion term, so can put a state that dispersion binds, as it does a large adsorbed molecule, far too high. This sort missed our check against the temperatures at which chlorosilanes and TiCl₄ begin to etch fluoride powders, which tests only an order. Over 17 cases, the energy of an atom's whole removal from one flat face in r²SCAN+rVV10 put 28 of 38 like pairs (74%) in the measured order, where the mark was 75% and chance gives 50%. Those cases rest on seven slabs, and no other ligand or sort of surface was tested. With two or more ligands on the atom, one search alone can miss a far lower form. "], "members": [{"member": "Br", "note": "[Sc's share of the crystal] + 3 HBr → ScBr₃ + 3 HF. Its own record lists a doubt.", "r²SCAN+rVV10": 4.05, "HSE06-D3(BJ)": 3.79, "rev-vdW-DF2": 3.74, "RPBE": 2.92, "ωB97M-V": 4.14}, {"member": "CH₃", "note": "[Sc's share of the crystal] + 3 CH₄ → Sc(CH₃)₃ + 3 HF. Its own record lists a doubt.", "r²SCAN+rVV10": 11.91, "HSE06-D3(BJ)": 11.48, "rev-vdW-DF2": 11.28, "RPBE": 10.4, "ωB97M-V": 11.71}, {"member": "Cl", "note": "[Sc's share of the crystal] + 3 HCl → ScCl₃ + 3 HF. Its own record lists a doubt.", "r²SCAN+rVV10": 4.16, "HSE06-D3(BJ)": 3.92, "rev-vdW-DF2": 3.79, "RPBE": 2.99, "ωB97M-V": 4.2}, {"member": "HCOO", "note": "[Sc's share of the crystal] + 3 HCOOH → Sc(HCOO)₃ + 3 HF. Its own record lists a doubt.", "r²SCAN+rVV10": 3.38, "HSE06-D3(BJ)": 3.33, "rev-vdW-DF2": 3.12, "RPBE": 2.73, "ωB97M-V": 3.37}, {"member": "I", "note": "[Sc's share of the crystal] + 3 HI → ScI₃ + 3 HF. Its own record lists a doubt.", "r²SCAN+rVV10": 4.38, "HSE06-D3(BJ)": 4.05, "rev-vdW-DF2": 4.09, "RPBE": 3.25, "ωB97M-V": 4.52}, {"member": "Me₂amd", "note": "[Sc's share of the crystal] + 3 H(Me₂amd) → Sc(Me₂amd)₃ + 3 HF. Its own record lists a doubt.", "r²SCAN+rVV10": 4.84, "HSE06-D3(BJ)": 4.57, "rev-vdW-DF2": 4.44, "RPBE": 4.31, "ωB97M-V": 4.76}, {"member": "NMe₂", "note": "[Sc's share of the crystal] + 3 HNMe₂ → Sc(NMe₂)₃ + 3 HF. Its own record lists a doubt.", "r²SCAN+rVV10": 7.86, "HSE06-D3(BJ)": 7.62, "rev-vdW-DF2": 7.22, "RPBE": 6.75, "ωB97M-V": 7.92}, {"member": "OCH₃", "note": "[Sc's share of the crystal] + 3 CH₃OH → Sc(OCH₃)₃ + 3 HF. Its own record lists a doubt.", "r²SCAN+rVV10": 5.38, "HSE06-D3(BJ)": 5.21, "rev-vdW-DF2": 4.81, "RPBE": 4.2, "ωB97M-V": 5.38}, {"member": "acac", "note": "[Sc's share of the crystal] + 3 Hacac → Sc(acac)₃ + 3 HF. Its own record lists a doubt.", "r²SCAN+rVV10": 2.48, "HSE06-D3(BJ)": 2.37, "rev-vdW-DF2": 2.29, "RPBE": 2.09, "ωB97M-V": 2.28}], "agreement": {"margin": 0.03, "all methods but RPBE": {"on_each_member's_sign": {"agree": 9, "disagree": 0}, "on_each_pair's_order": {"agree": 36, "disagree": 0}}, "all methods": {"on_each_member's_sign": {"agree": 9, "disagree": 0}, "on_each_pair's_order": {"agree": 35, "disagree": 1}}, "HSE06-D3(BJ) against r²SCAN+rVV10": {"on_each_member's_sign": {"agree": 9, "disagree": 0}, "on_each_pair's_order": {"agree": 36, "disagree": 0}, "mean_difference": -0.233, "mean_absolute_difference_as_percent_of_the_mean_size": 4.3, "mean_absolute_difference_in_changes_between_members_as_percent_of_their_mean_size": 4.4}, "rev-vdW-DF2 against r²SCAN+rVV10": {"on_each_member's_sign": {"agree": 9, "disagree": 0}, "on_each_pair's_order": {"agree": 36, "disagree": 0}, "mean_difference": -0.407, "mean_absolute_difference_as_percent_of_the_mean_size": 7.6, "mean_absolute_difference_in_changes_between_members_as_percent_of_their_mean_size": 6.5}, "ωB97M-V against r²SCAN+rVV10": {"on_each_member's_sign": {"agree": 9, "disagree": 0}, "on_each_pair's_order": {"agree": 36, "disagree": 0}, "mean_difference": -0.0178, "mean_absolute_difference_as_percent_of_the_mean_size": 1.7, "mean_absolute_difference_in_changes_between_members_as_percent_of_their_mean_size": 4.7}, "RPBE against r²SCAN+rVV10": {"on_each_member's_sign": {"agree": 9, "disagree": 0}, "on_each_pair's_order": {"agree": 35, "disagree": 1}, "mean_difference": -0.978, "mean_absolute_difference_as_percent_of_the_mean_size": 18.2, "mean_absolute_difference_in_changes_between_members_as_percent_of_their_mean_size": 13.7}}}]}